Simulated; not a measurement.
{"material": "amorphous Sb₂₄As₁₈Se₅₈", "nominal_atomic_percent": {"As": 18.0, "Sb": 24.0, "Se": 58.0}, "how_its_cells_were_made": "A learned potential (a NEP) cooled 6 melts of about 100 atoms (starting temperature 1200 K) at 0.7 K/ps, under 0.3 GPa, and another, PET-MAD, annealed them. VASP, in r²SCAN+rVV10 without spin, then relaxed each glass's atoms and volume at 0 K. The melts were cooled under a load, which was chosen to bring six trial glasses near their measured densities. So fast a quench leaves more disorder than a real glass has, and the composition may really crystallise or unmix.", "cells": 6, "density": {"method": "The volume that VASP's r²SCAN+rVV10 gave after the learned potential's quench.", "known_error": "It was about 4% under the measured density in 32 chalcogenide glasses and films.", "g_per_cm3": 4.87}, "thermal_conductivity": {"method": "Calculated by the harmonic theory of Allen and Feldman, in r²SCAN+rVV10 without spin, by our plane-wave PAW DFT code. That relaxed each cell's atoms again at its volume, to 0.003 eV/Å, and found its force constants by perturbation theory, at 300 eV and Γ. They were interpolated to 4×4×4 wavevectors, with the long-ranged forces of the Born charges. A mode's diffusivity sums its couplings to the others by the heat flux, and we gave that sum's delta function a Gaussian's standard deviation of 0.34 to 0.35 meV, which is four spacings of the lower half of the modes. The modes have Bose–Einstein statistics, and the structure is frozen at every temperature. Anharmonicity, the long free paths of sound waves, any electrons' heat and a film's interfaces are left out.", "known_error": "It usually reads low, and it failed its check on changes. For about 35 chalcogenide glasses and films at room temperature, it gave a median of about 0.75 of the measured value, and 0.6 to 1.15 for eight in ten. Most bulk selenides read about 0.7, as did Ge₂Sb₂Te₅, the best-measured film, while one laboratory's films and two Te-rich glasses mostly read high. It followed the changes among bulk Ge–Ga–Se glasses, but among like tellurides it did worse than assuming none. Other temperatures are unchecked, and many such glasses soften or crystallise below 600 K.", "numerical_tests": "In tests on about ten chalcogenide cells, another k-point moved the value at 300 K by up to 4%, and the recommended 500 eV by about 1% at most. Leaving out the Born charges' forces lowered it by 2 to 6%. VASP's force constants, with our own sum, gave 7% more in one cell. Twice the atoms moved GeSe₂'s by −1 ± 3%.", "cautions": ["Some of these results are doubtful; see the notes after them."], "at_300_k_w_per_m_k": 0.157, "its_standard_error_over_the_cells": 0.003, "by_cell_at_300_k_w_per_m_k": {"1": 0.152, "2": 0.149, "3": 0.15, "4": 0.168, "5": 0.156, "6": 0.165}, "thermal_diffusivity_at_300_k_mm2_per_s": 0.119, "by_temperature_w_per_m_k": {"100 K": 0.141, "150 K": 0.15, "200 K": 0.154, "250 K": 0.156, "300 K": 0.157, "400 K": 0.158, "500 K": 0.158, "600 K": 0.159}, "notes_on_the_results": {"cautions": ["In cells 4 and 6, some interpolated modes away from Γ are imaginary, and are left out."]}}, "minimum_thermal_conductivity": {"method": "Cahill and Pohl's formula, for comparison, with the speeds of sound from Voigt's averages of VASP's r²SCAN+rVV10 elastic constants. For those a learned potential proposed how the ions follow a strain.", "known_error": "It reads high. For about 35 chalcogenides, the value at 300 K was a median 1.3 times the measured one, and 1.1 to 2.1 for eight in ten. Such cells' Young's moduli average about 14% under the measured ones, so the speeds are probably a little low.", "longitudinal_and_transverse_speeds_km_per_s": [2.17, 1.14], "at_300_k_w_per_m_k": 0.25, "at_high_temperature_w_per_m_k": 0.26}, "thermodynamics": {"method": "Our harmonic sums over the same r²SCAN+rVV10 modes of our DFT code, at constant volume.", "known_error": "They weren't checked against measurements. They leave out anharmonicity, expansion, the glass transition and the configurational entropy.", "heat_capacity_j_per_g_k": {"100 K": 0.209, "150 K": 0.243, "200 K": 0.258, "250 K": 0.266, "300 K": 0.271, "400 K": 0.275, "500 K": 0.278, "600 K": 0.279}, "vibrational_entropy_at_300_k_j_per_k_and_mole_of_atoms": 43.9, "zero_point_energy_mev_per_atom": 23.5}, "vibrations": {"method": "Our sums over the same harmonic r²SCAN+rVV10 modes and Allen–Feldman diffusivities of our DFT code, with the cells pooled. A participation ratio is 1 where all atoms share a mode's energy equally.", "known_error": "They weren't checked against measurements. In four cells of various glasses, VASP's wavenumbers agreed within about 5 cm⁻¹ (root mean square). So small a cell describes the lowest band poorly, and overstates a localised mode's participation ratio.", "columns": ["per cent of the modes", "their mean diffusivity in mm²/s", "per cent of the conductivity at 300 K", "their mean participation ratio at Γ", "per cent of the infrared intensity at Γ, by the Born charges of every cell"], "by_wavenumber_per_cm": {"0 to 20": [3.0, 0.467, 12.3, 0.44, 0.5], "20 to 40": [9.8, 0.273, 23.3, 0.49, 1.9], "40 to 60": [11.9, 0.193, 19.9, 0.48, 3.4], "60 to 80": [12.1, 0.142, 14.9, 0.45, 5.1], "80 to 100": [10.8, 0.107, 9.9, 0.4, 7.1], "100 to 120": [7.8, 0.07, 4.7, 0.3, 7.0], "120 to 140": [4.6, 0.045, 1.8, 0.18, 5.3], "140 to 160": [2.6, 0.05, 1.1, 0.1, 8.7], "160 to 180": [4.8, 0.05, 2.0, 0.15, 16.6], "180 to 200": [8.0, 0.06, 3.9, 0.23, 18.6], "200 to 220": [9.1, 0.051, 3.7, 0.23, 11.7], "220 to 240": [7.4, 0.03, 1.8, 0.14, 7.9], "240 to 260": [5.7, 0.015, 0.7, 0.09, 4.1], "260 to 280": [2.5, 0.006, 0.1, 0.06, 1.9], "280 to 300": [0.1, 0.0, 0.0, 0.03, 0.0]}}, "dielectric_response": {"method": "Perturbation theory in r²SCAN+rVV10 by our DFT code, on one shifted k-point, with the ions' part from the harmonic modes at Γ. One soft mode can dominate that part in a cell, so these are medians over every cell.", "known_error": "These weren't checked against measurements, and defect levels in a quenched cell's gap can inflate them. In 99 chalcogenide cells the electronic constant was a median 6% above that of a method in VASP, and the static one 9%. In cells 1, 5 and 6, the program warned that the k-points may be too few for this response.", "electronic_dielectric_constant": 9.69, "static_dielectric_constant": 23.9, "mean_born_charges_e": {"As": 1.64, "Sb": 2.94, "Se": -1.73}}, "run_times": ["r²SCAN+rVV10 relaxation, perturbation theory with a field and Allen–Feldman sums in our DFT code, 6 runs (100 atoms): 1,037 to 1,133 s each on 16 vCPUs (AMD EPYC)."]}